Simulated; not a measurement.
{"formula": "HfZr2Ni4Bi2Sb2", "space_group": "I-42m", "property": "lattice thermal conductivity", "of": {"temperature_K": 300}, "method": {"name": "the phonons' Boltzmann equation with three-phonon, four-phonon and isotope scattering, and wave-like tunnelling between branches, on forces from r²SCAN", "program": "The DFT code, phono3py 4.13 and FourPhonon 1.3, with our own scripts for the force constants", "known_error": "In our test of r²SCAN near 300 K on 44 crystals that are bonded in three dimensions, it lay typically 13% above single crystals' measured values and 50% above polycrystals', and one in ten was off by a factor of 2."}, "notes": ["Hf and Zr are ordered here on sites with like surroundings, over which a real sample may mix them at random. The conductivity is the ordered model's. Scattering by disorder is left out, so the disordered alloy's may be several times lower, above all where it mixes unlike masses.", "The conductivity is a mean over directions, for the perfect lattice as it is at 0 K, whether or not that survives to this temperature.", "The force constants were fitted to the forces in 126 randomly displaced supercells, with Born charges found by perturbation theory with r²SCAN.", "The strongest bonds set the cubic forces' share, which says little of a loosely held atom.", "The carriers' medians are weighted by the heat that each mode carries, and that of the free path needn't be the product of the other two. These medians follow whichever modes still carry the heat, so more scattering can raise them.", "Branches are counted from the lowest at each wavevector.", "The phonons' mesh has 810 wavevectors, and a listed mode's share of the heat is that of all its equivalent wavevectors together. The modes nearest Γ also stand for the longer waves that the mesh misses, so their shares, and those of the lowest frequencies, depend on the mesh.", "Tunnelling between branches is in the conductivity, and is left out of the shares of the heat and of the medians.", "Wavevectors q are in the reciprocal axes of the conventional cell.", "The vibrations are calculated without spin–orbit coupling, which can shift them with such heavy atoms.", "The remaining notes are on the crystal's structure and ground state.", "Without spin–orbit coupling, the gap in r²SCAN of a compound of Pb, Bi or Po can be far wider than the real one, as it is in PbTe and Bi₂Te₃."], "structure": {"cell": {"a": 6.109, "c": 12.193}, "sites": [["Hf", "2a", 0, 0, 0], ["Zr", "4d", 0, 0.5, 0.25], ["Ni", "8i", 0.2371, 0.2371, 0.1327], ["Bi", "4c", 0, 0.5, 0], ["Sb", "4e", 0, 0, 0.2616]], "relaxed_in": "r²SCAN", "starting_structure": "a calculated one from the Open Quantum Materials Database"}, "values": {"conductivity_W_per_m_K": 6.0, "conductivity_by_axis_W_per_m_K": {"a": 6.3, "b": 6.3, "c": 5.5}, "isotopically_pure_conductivity_W_per_m_K": 6.1, "conductivity_in_100_nm_grains_W_per_m_K": 3.3, "conductivity_by_axis_within_one_100_nm_grain_W_per_m_K": {"a": 3.5, "b": 3.5, "c": 2.8}, "frequency_below_which_heat_is_carried_in_100_nm_grains_cm-1": {"50%": 58, "90%": 141}, "percent_of_heat_by_the_lowest_three_branches_in_100_nm_grains": 63, "lattice_thermal_diffusivity_mm2_per_s": 3.2, "isochoric_heat_capacity_MJ_per_m3_K": 1.9, "heat_carriers": {"median_free_path_nm": 84, "median_speed_km_per_s": 2.4, "median_lifetime_ps": 33, "percent_of_heat_capacity_that_carries_half_the_heat": 0.71}, "frequency_below_which_heat_is_carried_cm-1": {"50%": 43, "90%": 115}, "percent_of_heat_by_frequency_cm-1": {"0 to 20": 7, "20 to 40": 40, "40 to 60": 25, "60 to 80": 8, "80 to 100": 7, "100 to 120": 4, "120 to 140": 3, "140 to 160": 3, "over 160": 3}, "percent_of_heat_by_branch": {"1": 24, "2": 26, "3": 29, "4": 2, "5": 3, "6": 2, "7 to 33": 14}, "modes_that_carry_the_most_heat": [{"branch": 3, "at": "q = (1/9, 0, 0)", "equivalent_wavevectors": 4, "frequency_cm-1": 28, "speed_km_per_s": 4.5, "lifetime_ps": 90, "percent_of_heat": 5.4}, {"branch": 3, "at": "q = (1/9, 0, 1/5)", "equivalent_wavevectors": 8, "frequency_cm-1": 36, "speed_km_per_s": 4.3, "lifetime_ps": 51, "percent_of_heat": 4.4}, {"branch": 3, "at": "q = (0, 0, 1/5)", "equivalent_wavevectors": 2, "frequency_cm-1": 25, "speed_km_per_s": 4.5, "lifetime_ps": 130, "percent_of_heat": 3.4}, {"branch": 2, "at": "q = (1/9, 0, 0)", "equivalent_wavevectors": 4, "frequency_cm-1": 16, "speed_km_per_s": 2.6, "lifetime_ps": 170, "percent_of_heat": 3.2}, {"branch": 2, "at": "q = (1/9, 0, 1/5)", "equivalent_wavevectors": 8, "frequency_cm-1": 22, "speed_km_per_s": 2.7, "lifetime_ps": 95, "percent_of_heat": 3.2}, {"branch": 1, "at": "q = (1/9, 0, 1/5)", "equivalent_wavevectors": 8, "frequency_cm-1": 21, "speed_km_per_s": 2.5, "lifetime_ps": 100, "percent_of_heat": 3.1}, {"branch": 3, "at": "q = (1/9, 1/9, 1/5)", "equivalent_wavevectors": 8, "frequency_cm-1": 45, "speed_km_per_s": 4.1, "lifetime_ps": 42, "percent_of_heat": 3.0}, {"branch": 3, "at": "q = (1/9, 1/9, 0)", "equivalent_wavevectors": 4, "frequency_cm-1": 39, "speed_km_per_s": 4.2, "lifetime_ps": 54, "percent_of_heat": 2.3}], "heat_capacity_weighted_anharmonic_linewidth_percent_of_frequency": 0.72, "cubic_forces_at_classical_thermal_displacements_percent_of_harmonic": 13, "four_phonon_percent_of_heat_carrying_phonons_scattering": 2, "tunnelling_percent_of_conductivity": 2}, "ground_state": {"method": "r²SCAN", "program": "dft", "energy_above_hull_meV_per_atom": 0, "magnetic_order": "none"}, "notes_on_the_results": {"notes": ["The conductivity would be 3% higher without four-phonon scattering, and unchanged in the relaxation-time approximation.", "Our own correction for the longest sound waves, which phono3py's mesh samples poorly, gives 14% of the conductivity.", "The grains' walls are taken to scatter every phonon. The conductivity in grains includes 0.12 W/(m K) of tunnelling, which was calculated again with the walls' scattering added to the modes' widths. The values by axis within one grain include tunnelling.", "By the fitted force constants, the lowest optical mode at Γ is 74 cm⁻¹, moving the atoms mostly perpendicular to c, with 84% of its kinetic energy on Bi; and the lowest mode of the waves that double the cell, at q = (1/2, 1/2, 0), is 53 cm⁻¹, moving the atoms mostly perpendicular to c, with 91% of its kinetic energy on Bi. A mode can be low because its atoms are heavy, so these shares needn't show which atom is held most loosely.", "A separate calculation of its harmonic spectrum, by frozen waves, found no imaginary mode at its own wavevectors."]}, "run_times": {"this_property": ["Drawing of randomly displaced supercells: 1 s on 4 vCPUs (AMD EPYC).", "r²SCAN single point, 102 runs: from 11 s (44 atoms, 2×2×2 k-mesh) to 47 s (55 atoms, 16 k-points) on 16 vCPUs, summing to 37 min.", "r²SCAN single point, 28 runs (33 atoms): from 28 s (9 k-points) to 44 s (12 k-points) on 4 vCPUs (AMD EPYC), summing to 17 min.", "r²SCAN DFPT permittivity and Born charges with their ground state (11 atoms, 5×5×5 k-mesh, further k-points of its own for the field's response): 36 s on 16 vCPUs (AMD EPYC).", "phono3py and FourPhonon, phonon Boltzmann transport with three-phonon scattering and randomly sampled four-phonon processes, after a fit of force constants to given forces (11 atoms, 810 three-phonon q-points): 3.0 min on 16 vCPUs (AMD EPYC).", "Together these used 12 vCPU-hours."]}}